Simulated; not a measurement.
{"formula": "CsTeF5", "space_group": "Pnma", "property": "band gap", "method": {"name": "HSE06, without phonons or spin–orbit coupling, but for the values that name the coupling", "program": "dft"}, "notes": ["The change that spin–orbit coupling makes to the gap is from HSE06 made self-consistent with it."], "values": {"band_gap_eV": 6.39, "gap_type": "direct", "valence_top_at": "Γ", "conduction_bottom_at": "Γ", "least_direct_gap_eV": 6.39, "band_gap_with_spin_orbit_eV": 6.32, "least_direct_gap_with_spin_orbit_eV": 6.32}, "structure": {"cell": {"a": 10.187, "b": 6.659, "c": 8.269}, "sites": [["Cs", "4c", 0.1693, 0.25, 0.1344], ["Te", "4c", 0.069, 0.25, 0.6381], ["F", "4c", 0.2496, 0.25, 0.6937], ["F", "8d", 0.0702, 0.0382, 0.8071], ["F", "8d", 0.136, 0.0468, 0.4809]], "relaxed_in": "r²SCAN", "starting_structure": "a calculated one from the Materials Project"}, "ground_state": {"method": "r²SCAN", "program": "dft", "energy_above_hull_meV_per_atom": 0, "band_gap_eV": 5.48, "band_gap_with_spin_orbit_eV": 5.41, "magnetic_order": "none"}, "notes_on_the_results": {"on_the_method": {"known_error": "In our tests on 19 halides to which it gave over 6 eV, HSE06 was 2 eV narrower than the measured gap on average."}}, "run_times": {"this_property": ["HSE06 single point with band energies (28 atoms, 12 k-points, bands at 6 k-points): 41 s on 16 vCPUs (AMD EPYC).", "HSE06 single point (28 atoms, 8 k-points): 17 s on 16 vCPUs (AMD EPYC).", "HSE06+SOC single point (28 atoms, 8 k-points): 70 s on 32 vCPUs (AMD EPYC).", "Together these used 53 vCPU-minutes."]}}